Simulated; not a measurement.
{"formula": "DyWO4Cl", "space_group": "C2/m", "property": "elastic stiffness", "method": {"name": "r²SCAN, from the stresses under strains of about 1% with the atoms relaxed, at 0 K", "program": "our DFT code", "known_error": "In our tests of r²SCAN on semiconductors and insulators without moments, the bulk modulus was typically 6% from the measured one (167 crystals), and the shear modulus 4%, mostly too high (57)."}, "notes": ["The constants are the independent ones, in Voigt's notation, with x along a and y in the plane of a and b.", "The first three moduli are a polycrystal's, as Hill's means of Reuss's and Voigt's bounds, and they give the sound speeds and the Debye temperature. The hydrostatic bulk modulus is a single crystal's, in the limit of zero pressure. The minimum conductivity is Cahill's estimate of what vibrations alone would carry in the same solid fully disordered, at high temperature, and isn't the crystal's.", "An elastically stable crystal can still have unstable vibrations.", "With 4f held in the core, any softening from those electrons' order or their response to a strain is left out. In our tests on 19 such crystals of trivalent lanthanides, eight of them elements, the bulk modulus was typically 4% from the measured one.", "The values leave out spin–orbit coupling.", "The remaining notes are on the crystal's structure and ground state.", "Dy is calculated as trivalent, with its 4f electrons held in the core, so their moment and levels are left out. Its PAW file is pslibrary's, regenerated with an added f projector that was set by agreement with VASP.", "The gap in r²SCAN is usually too narrow, but the 4f levels that are left out, above all Pr's and Tb's, can really lie inside a wide gap, and make the real one narrower still.", "The ground state's values with spin–orbit coupling are our DFT code's without it, plus the changes that VASP finds in r²SCAN, since our DFT code can't add it with our PAW files that hold 4f electrons in the core."], "caution": "Some of these results are doubtful; see the notes after them.", "values": {"bulk_modulus_GPa": 80.1, "shear_modulus_GPa": 19.9, "young_modulus_GPa": 55.3, "poisson_ratio": 0.39, "elastically_stable": true, "elastic_constants_GPa": {"C11": 156, "C12": 44.0, "C13": 68.9, "C22": 167, "C23": 27.6, "C33": 125, "C44": 16.6, "C55": 36.3, "C66": 4.0, "C15": 10.0, "C25": -1.7, "C35": -5.0, "C46": 5.4}, "density_g_per_cm3": 6.11, "hydrostatic_bulk_modulus_GPa": 79.2, "bulk_modulus_bounds_GPa": [79.2, 81.0], "shear_modulus_bounds_GPa": [8.0, 31.9], "universal_anisotropy_index": 15, "bulk_over_shear_modulus": 4.02, "young_moduli_along_x_y_z_GPa": [109, 154, 91.5], "linear_compressibilities_along_x_y_z_per_TPa": [2.7, 4.36, 5.57], "longitudinal_sound_speed_km_per_s": 4.18, "transverse_sound_speed_km_per_s": 1.81, "mean_sound_speed_km_per_s": 2.04, "debye_temperature_K": 235, "minimum_lattice_thermal_conductivity_W_per_m_K": 0.65}, "structure": {"cell": {"a": 10.259, "b": 7.243, "c": 6.844, "beta": 107.53}, "sites": [["Dy", "4i", 0.2231, 0, 0.1132], ["W", "4i", 0.3631, 0, 0.733], ["O", "4i", 0.2968, 0, 0.4648], ["O", "4i", 0.4564, 0, 0.1948], ["O", "8j", 0.2005, 0.3095, 0.1552], ["Cl", "4i", 0.0095, 0, 0.7644]], "relaxed_in": "r²SCAN", "starting_structure": "a calculated one from the Materials Project"}, "ground_state": {"method": "r²SCAN", "program": "our DFT code", "energy_above_hull_meV_per_atom": 0, "magnetic_order_without_4f_moments": "none"}, "notes_on_the_results": {"notes": ["The crystal is so anisotropic that its polycrystal's shear modulus, and what follows from that, is only a rough guide."]}, "run_times": {"this_property": ["Our DFT code, r²SCAN relaxation in a fixed cell for the elastic constants, 9 runs (14 atoms, 84 k-points): from 10 s (3 steps) to 22 s (6 steps) on 16 vCPUs (AMD EPYC), summing to 2.6 min."]}}